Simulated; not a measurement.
{"formula": "C3H16N2O8P2", "space_group": "C2/c", "property": "electric field gradients and quadrupole couplings", "method": {"name": "r²SCAN+rVV10", "program": "dft", "known_error": "In our tests on 74 crystals, 83 quadrupole couplings of various elements lay typically 10% from the measured ones, and within 25% four times in five, though small ones can be far off."}, "notes": ["The gradients are for atoms at rest. Vzz is the tensor's principal value of largest size. A coupling is the size of eQVzz/h, for the isotope's tabulated quadrupole moment Q (Stone, IAEA, INDC(NDS)-0833, 2021). A site's number counts its element's sites in the structure's order.", "Our tests had no ²H, and no ¹⁴N in a molecule. Where water or a CH₃, NH₃ or NH₄ group turns, a measured coupling is an average, and can be far smaller.", "The remaining notes are on the crystal's structure and ground state.", "In a crystal of molecules, the gap in r²SCAN+rVV10 was typically 35 to 45% narrower than by G₀W₀ in our tests."], "caution": "Some of these results are doubtful; see the notes after them.", "structure": {"cell": {"a": 18.473, "b": 4.474, "c": 14.645, "beta": 127.13}, "sites": [["C", "4e", 0, 0.1393, 0.25], ["C", "8f", 0.0835, 0.3304, 0.2972], ["H", "8f", -0.009, 0.2223, 0.943], ["H", "8f", 0.0118, -0.0046, 0.3182], ["H", "8f", 0.0751, 0.4702, 0.2303], ["H", "8f", 0.0974, 0.4725, 0.3666], ["H", "8f", 0.1566, 0.3896, 0.6498], ["H", "8f", 0.1576, 0.0146, 0.2803], ["H", "8f", 0.177, 0.0106, 0.4104], ["H", "8f", 0.2215, 0.2797, 0.3786], ["P", "8f", 0.1374, 0.1575, 0.0776], ["O", "8f", 0.0506, 0.3148, 0.9706], ["O", "8f", 0.1072, 0.084, 0.6222], ["O", "8f", 0.1881, 0.4099, 0.1711], ["O", "8f", 0.1976, 0.048, 0.0477], ["N", "8f", 0.1649, 0.1411, 0.3441]], "relaxed_in": "r²SCAN+rVV10", "starting_structure": "a measured one from the Crystallography Open Database"}, "values": {"sites": {"C1": {"Vzz_1e21_V_per_m2": -0.92, "asymmetry": 0.58}, "C2": {"Vzz_1e21_V_per_m2": 3.52, "asymmetry": 0.3}, "H1": {"Vzz_1e21_V_per_m2": 2.56, "asymmetry": 0.15, "isotope": "2H", "quadrupole_coupling_size_MHz": 0.177, "highest_NQR_line_MHz": 0.139}, "H2": {"Vzz_1e21_V_per_m2": 2.65, "asymmetry": 0.04, "isotope": "2H", "quadrupole_coupling_size_MHz": 0.183, "highest_NQR_line_MHz": 0.139}, "H3": {"Vzz_1e21_V_per_m2": 2.71, "asymmetry": 0.06, "isotope": "2H", "quadrupole_coupling_size_MHz": 0.187, "highest_NQR_line_MHz": 0.143}, "H4": {"Vzz_1e21_V_per_m2": 2.64, "asymmetry": 0.07, "isotope": "2H", "quadrupole_coupling_size_MHz": 0.182, "highest_NQR_line_MHz": 0.14}, "H5": {"Vzz_1e21_V_per_m2": 2.42, "asymmetry": 0.09, "isotope": "2H", "quadrupole_coupling_size_MHz": 0.167, "highest_NQR_line_MHz": 0.129}, "H6": {"Vzz_1e21_V_per_m2": 2.88, "asymmetry": 0.01, "isotope": "2H", "quadrupole_coupling_size_MHz": 0.199, "highest_NQR_line_MHz": 0.15}, "H7": {"Vzz_1e21_V_per_m2": 2.62, "asymmetry": 0.03, "isotope": "2H", "quadrupole_coupling_size_MHz": 0.181, "highest_NQR_line_MHz": 0.137}, "H8": {"Vzz_1e21_V_per_m2": 2.25, "asymmetry": 0.03, "isotope": "2H", "quadrupole_coupling_size_MHz": 0.156, "highest_NQR_line_MHz": 0.118}, "P": {"Vzz_1e21_V_per_m2": -3.82, "asymmetry": 0.85}, "O1": {"Vzz_1e21_V_per_m2": 11.7, "asymmetry": 0.78, "isotope": "17O", "quadrupole_coupling_size_MHz": 7.25, "highest_NQR_line_MHz": 1.99}, "O2": {"Vzz_1e21_V_per_m2": 8.45, "asymmetry": 0.2, "isotope": "17O", "quadrupole_coupling_size_MHz": 5.23, "highest_NQR_line_MHz": 1.56}, "O3": {"Vzz_1e21_V_per_m2": 11.7, "asymmetry": 0.69, "isotope": "17O", "quadrupole_coupling_size_MHz": 7.27, "highest_NQR_line_MHz": 2.03}, "O4": {"Vzz_1e21_V_per_m2": 7.99, "asymmetry": 0.25, "isotope": "17O", "quadrupole_coupling_size_MHz": 4.95, "highest_NQR_line_MHz": 1.47}, "N": {"Vzz_1e21_V_per_m2": 2.57, "asymmetry": 0.46, "Vzz_axis": "towards a neighbouring C", "isotope": "14N", "quadrupole_coupling_size_MHz": 1.27, "highest_NQR_line_MHz": 1.1}}}, "ground_state": {"method": "r²SCAN+rVV10", "program": "dft", "energy_above_hull_meV_per_atom": 39, "magnetic_order": "none"}, "notes_on_the_results": {"notes": ["By Löwdin's projections, N's p orbital along the axis of Vzz holds 1.26 electrons, and the two across it 1.42 each on average. These counts move charge from anions to cations, so they compare only between sites with like neighbours, and to about 0.03 electron. In our tests an imbalance of under 0.2 electron followed the gradient poorly.", "Where the asymmetry is near 1, Vzz's sign and axis say little."]}, "run_times": {"this_property": ["r²SCAN+rVV10 single point with electric field gradients (62 atoms, 80 k-points): 10 s on 16 vCPUs (AMD EPYC).", "r²SCAN+rVV10 single point (62 atoms, 80 k-points): 41 s on 16 vCPUs (Intel Xeon).", "Together these used 14 vCPU-minutes."]}}